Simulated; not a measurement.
{"series": "A free film of ZrO2 with faces that come from the fluorite cube's {110}, 8 layers of cations thick, at its crystal's own lattice, with 4 × (H2O taken up) on each face of the cell", "what_changes": "the phase and its face", "about": "These values are gathered from the members' own records, and the series may have further members that aren't given here. A pair of members is compared in the methods that have both. The methods disagree on it if two put it in opposite orders, each by more than any stated margin, and it's otherwise too close to tell if one is within that margin. Signs are counted likewise. A percentage is null where the mean size is within the margin. Agreement between methods doesn't show that they're right.", "quantities": [{"quantity": "the mean surface energy of its two faces, against free H2O at 0 K, in J/m²", "methods_and_checks": ["Single points, in VASP unless another code is named, on r²SCAN+rVV10 structures that the learned potential PET-MAD searched, at 0 K with static nuclei. One-shot HSE06 is HSE06's energy and levels on r²SCAN+rVV10's orbitals, without self-consistency. r²SCAN+rVV10's adsorption energies of water, with no vibrations, against 10 heats measured on oxides' powders: 39% off on average (our mark is 25%), and 10 are too large in size; the changes between them are 59% off (mark 50%), and 26 of 33 go the right way. This missed our marks. r²SCAN+rVV10's adsorption energies of water and ammonia, with no vibrations, against 6 from thermal desorption off single faces of TiO2 and MgO: 24% off on average (our mark is 25%), and 5 are too large in size; the changes between them are 40% off (mark 50%), and 6 of 6 go the right way. This met our marks. r²SCAN+rVV10's surface energies with water, against 7 measured on powders: 62% off on average (our mark is 25%), and 0 are too large in size; the changes between them are 92% off (mark 50%), and 13 of 17 go the right way. This missed our marks. A search with twice the effort, from another seed, found a lower form, by over 0.02 J/m², in 3 of 34 films with an ending or moved ions that keep their phase. The largest gain was 0.09 J/m², or 8% of their mean surface energy. The records give the forms so found, but a film with no such start may have missed as much."], "members": [{"member": "monoclinic (P2₁/c), (-101)", "note": "Some of its molecules are on no cation, and its levels depend on how those are turned, so they aren't compared.", "r²SCAN+rVV10": -0.634, "r²SCAN": -0.622, "PBEsol": -0.702, "LDA": -1.151, "one-shot HSE06": -0.449}, {"member": "monoclinic (P2₁/c), (011)", "note": "Some of its molecules are on no cation, and its levels depend on how those are turned, so they aren't compared.", "r²SCAN+rVV10": -0.525, "r²SCAN": -0.524, "PBEsol": -0.581, "LDA": -0.985, "one-shot HSE06": -0.379}, {"member": "monoclinic (P2₁/c), (110)", "note": "Some of its molecules are on no cation, and its levels depend on how those are turned, so they aren't compared.", "r²SCAN+rVV10": -0.637, "r²SCAN": -0.622, "PBEsol": -0.686, "LDA": -1.103, "one-shot HSE06": -0.452}, {"member": "polar orthorhombic (Pca2₁), (011)", "note": "Its faces have over 11 μC/cm² of uncancelled charge. The bare film that its change counts from is only metastable, 0.37 J/m² over one that has left the phase, in r²SCAN+rVV10. Some of its molecules are on no cation, and its levels depend on how those are turned, so they aren't compared."}, {"member": "polar orthorhombic (Pca2₁), (101)", "note": "A film that we count as having left this phase is 0.31 J/m² lower in r²SCAN+rVV10. Its faces have over 11 μC/cm² of uncancelled charge. Any faces with which it leaves its phase are passed over, so its faces needn't be those that it has at other thicknesses. The bare film that its change counts from is only metastable, 0.24 J/m² over one that has left the phase, in r²SCAN+rVV10. Some of its molecules are on no cation, and its levels depend on how those are turned, so they aren't compared."}, {"member": "polar orthorhombic (Pca2₁), (110)", "note": "Some of its molecules are on no cation, and its levels depend on how those are turned, so they aren't compared.", "r²SCAN+rVV10": -0.67, "r²SCAN": -0.658, "PBEsol": -0.712, "LDA": -1.146, "one-shot HSE06": -0.484}, {"member": "tetragonal (P4₂/nmc), (100)", "note": "Some of its molecules are on no cation, and its levels depend on how those are turned, so they aren't compared.", "r²SCAN+rVV10": -0.483, "r²SCAN": -0.496, "PBEsol": -0.551, "LDA": -0.9, "one-shot HSE06": -0.362}, {"member": "tetragonal (P4₂/nmc), (112)", "note": "A film that we count as having left this phase is 0.14 J/m² lower in r²SCAN+rVV10. Any faces with which it leaves its phase are passed over, so its faces needn't be those that it has at other thicknesses. The bare film that its change counts from is only metastable, 0.11 J/m² over one that has left the phase, in r²SCAN+rVV10.", "r²SCAN+rVV10": -0.623, "r²SCAN": -0.609, "PBEsol": -0.645, "LDA": -1.086, "one-shot HSE06": -0.393}], "agreement": {"margin": 0.02, "all methods": {"on_each_member's_sign": {"agree": 6, "disagree": 0}, "on_each_pair's_order": {"agree": 9, "disagree": 0, "too_close_to_tell": 6}}, "r²SCAN against r²SCAN+rVV10": {"on_each_member's_sign": {"agree": 6, "disagree": 0}, "on_each_pair's_order": {"agree": 12, "disagree": 0, "too_close_to_tell": 3}, "mean_difference": 0.00683, "mean_absolute_difference_as_percent_of_the_mean_size": 1.9, "mean_absolute_difference_in_changes_between_members_as_percent_of_their_mean_size": 14.0}, "PBEsol against r²SCAN+rVV10": {"on_each_member's_sign": {"agree": 6, "disagree": 0}, "on_each_pair's_order": {"agree": 11, "disagree": 0, "too_close_to_tell": 4}, "mean_difference": -0.0508, "mean_absolute_difference_as_percent_of_the_mean_size": 8.5, "mean_absolute_difference_in_changes_between_members_as_percent_of_their_mean_size": 24.6}, "LDA against r²SCAN+rVV10": {"on_each_member's_sign": {"agree": 6, "disagree": 0}, "on_each_pair's_order": {"agree": 11, "disagree": 0, "too_close_to_tell": 4}, "mean_difference": -0.466, "mean_absolute_difference_as_percent_of_the_mean_size": 78.4, "mean_absolute_difference_in_changes_between_members_as_percent_of_their_mean_size": 43.0}, "one-shot HSE06 against r²SCAN+rVV10": {"on_each_member's_sign": {"agree": 6, "disagree": 0}, "on_each_pair's_order": {"agree": 10, "disagree": 0, "too_close_to_tell": 5}, "mean_difference": 0.175, "mean_absolute_difference_as_percent_of_the_mean_size": 29.5, "mean_absolute_difference_in_changes_between_members_as_percent_of_their_mean_size": 51.9}}}, {"quantity": "the film's energy over the compound's usual crystal, against free H2O at 0 K, in meV per cation", "methods_and_checks": ["Single points, in VASP unless another code is named, on r²SCAN+rVV10 structures that the learned potential PET-MAD searched, at 0 K with static nuclei. One-shot HSE06 is HSE06's energy and levels on r²SCAN+rVV10's orbitals, without self-consistency. r²SCAN+rVV10's adsorption energies of water, with no vibrations, against 10 heats measured on oxides' powders: 39% off on average (our mark is 25%), and 10 are too large in size; the changes between them are 59% off (mark 50%), and 26 of 33 go the right way. This missed our marks. r²SCAN+rVV10's adsorption energies of water and ammonia, with no vibrations, against 6 from thermal desorption off single faces of TiO2 and MgO: 24% off on average (our mark is 25%), and 5 are too large in size; the changes between them are 40% off (mark 50%), and 6 of 6 go the right way. This met our marks. r²SCAN+rVV10's surface energies with water, against 7 measured on powders: 62% off on average (our mark is 25%), and 0 are too large in size; the changes between them are 92% off (mark 50%), and 13 of 17 go the right way. This missed our marks. A search with twice the effort, from another seed, found a lower form, by over 0.02 J/m², in 3 of 34 films with an ending or moved ions that keep their phase. The largest gain was 0.09 J/m², or 8% of their mean surface energy. The records give the forms so found, but a film with no such start may have missed as much."], "members": [{"member": "monoclinic (P2₁/c), (-101)", "note": "Some of its molecules are on no cation, and its levels depend on how those are turned, so they aren't compared.", "r²SCAN+rVV10": -175.1, "r²SCAN": -171.8, "PBEsol": -193.7, "LDA": -317.6, "one-shot HSE06": -124.0}, {"member": "monoclinic (P2₁/c), (011)", "note": "Some of its molecules are on no cation, and its levels depend on how those are turned, so they aren't compared.", "r²SCAN+rVV10": -155.5, "r²SCAN": -155.1, "PBEsol": -172.0, "LDA": -291.6, "one-shot HSE06": -112.3}, {"member": "monoclinic (P2₁/c), (110)", "note": "Some of its molecules are on no cation, and its levels depend on how those are turned, so they aren't compared.", "r²SCAN+rVV10": -191.6, "r²SCAN": -187.2, "PBEsol": -206.3, "LDA": -331.7, "one-shot HSE06": -136.0}, {"member": "polar orthorhombic (Pca2₁), (011)", "note": "Its faces have over 11 μC/cm² of uncancelled charge. The bare film that its change counts from is only metastable, 0.37 J/m² over one that has left the phase, in r²SCAN+rVV10. Some of its molecules are on no cation, and its levels depend on how those are turned, so they aren't compared.", "r²SCAN+rVV10": -60.9, "r²SCAN": -50.1, "PBEsol": -75.4, "LDA": -206.4, "one-shot HSE06": 0.3}, {"member": "polar orthorhombic (Pca2₁), (101)", "note": "A film that we count as having left this phase is 0.31 J/m² lower in r²SCAN+rVV10. Its faces have over 11 μC/cm² of uncancelled charge. Any faces with which it leaves its phase are passed over, so its faces needn't be those that it has at other thicknesses. The bare film that its change counts from is only metastable, 0.24 J/m² over one that has left the phase, in r²SCAN+rVV10. Some of its molecules are on no cation, and its levels depend on how those are turned, so they aren't compared.", "r²SCAN+rVV10": -56.7, "r²SCAN": -49.0, "PBEsol": -68.6, "LDA": -192.7, "one-shot HSE06": -3.9}, {"member": "polar orthorhombic (Pca2₁), (110)", "note": "Some of its molecules are on no cation, and its levels depend on how those are turned, so they aren't compared.", "r²SCAN+rVV10": -159.6, "r²SCAN": -140.9, "PBEsol": -154.1, "LDA": -292.3, "one-shot HSE06": -78.0}, {"member": "tetragonal (P4₂/nmc), (100)", "note": "Some of its molecules are on no cation, and its levels depend on how those are turned, so they aren't compared.", "r²SCAN+rVV10": -80.1, "r²SCAN": -65.1, "PBEsol": -82.2, "LDA": -208.0, "one-shot HSE06": -9.1}, {"member": "tetragonal (P4₂/nmc), (112)", "note": "A film that we count as having left this phase is 0.14 J/m² lower in r²SCAN+rVV10. Any faces with which it leaves its phase are passed over, so its faces needn't be those that it has at other thicknesses. The bare film that its change counts from is only metastable, 0.11 J/m² over one that has left the phase, in r²SCAN+rVV10.", "r²SCAN+rVV10": -118.9, "r²SCAN": -96.0, "PBEsol": -107.6, "LDA": -258.7, "one-shot HSE06": -16.8}], "agreement": {"margin": 3.0, "all methods": {"on_each_member's_sign": {"agree": 7, "disagree": 0, "too_close_to_tell": 1}, "on_each_pair's_order": {"agree": 25, "disagree": 2, "too_close_to_tell": 1}}, "r²SCAN against r²SCAN+rVV10": {"on_each_member's_sign": {"agree": 8, "disagree": 0}, "on_each_pair's_order": {"agree": 26, "disagree": 1, "too_close_to_tell": 1}, "mean_difference": 10.4, "mean_absolute_difference_as_percent_of_the_mean_size": 8.3, "mean_absolute_difference_in_changes_between_members_as_percent_of_their_mean_size": 15.0}, "PBEsol against r²SCAN+rVV10": {"on_each_member's_sign": {"agree": 8, "disagree": 0}, "on_each_pair's_order": {"agree": 27, "disagree": 1}, "mean_difference": -7.69, "mean_absolute_difference_as_percent_of_the_mean_size": 9.5, "mean_absolute_difference_in_changes_between_members_as_percent_of_their_mean_size": 20.1}, "LDA against r²SCAN+rVV10": {"on_each_member's_sign": {"agree": 8, "disagree": 0}, "on_each_pair's_order": {"agree": 26, "disagree": 0, "too_close_to_tell": 2}, "mean_difference": -138.0, "mean_absolute_difference_as_percent_of_the_mean_size": 110.2, "mean_absolute_difference_in_changes_between_members_as_percent_of_their_mean_size": 10.5}, "one-shot HSE06 against r²SCAN+rVV10": {"on_each_member's_sign": {"agree": 7, "disagree": 0, "too_close_to_tell": 1}, "on_each_pair's_order": {"agree": 26, "disagree": 2}, "mean_difference": 64.8, "mean_absolute_difference_as_percent_of_the_mean_size": 51.9, "mean_absolute_difference_in_changes_between_members_as_percent_of_their_mean_size": 34.9}}}, {"quantity": "the energy of the change from the bare film, against free H2O at 0 K, in eV for each (H2O taken up)", "methods_and_checks": ["Single points, in VASP unless another code is named, on r²SCAN+rVV10 structures that the learned potential PET-MAD searched, at 0 K with static nuclei. One-shot HSE06 is HSE06's energy and levels on r²SCAN+rVV10's orbitals, without self-consistency. r²SCAN+rVV10's adsorption energies of water, with no vibrations, against 10 heats measured on oxides' powders: 39% off on average (our mark is 25%), and 10 are too large in size; the changes between them are 59% off (mark 50%), and 26 of 33 go the right way. This missed our marks. r²SCAN+rVV10's adsorption energies of water and ammonia, with no vibrations, against 6 from thermal desorption off single faces of TiO2 and MgO: 24% off on average (our mark is 25%), and 5 are too large in size; the changes between them are 40% off (mark 50%), and 6 of 6 go the right way. This met our marks. r²SCAN+rVV10's surface energies with water, against 7 measured on powders: 62% off on average (our mark is 25%), and 0 are too large in size; the changes between them are 92% off (mark 50%), and 13 of 17 go the right way. This missed our marks. A search with twice the effort, from another seed, found a lower form, by over 0.02 J/m², in 3 of 34 films with an ending or moved ions that keep their phase. The largest gain was 0.09 J/m², or 8% of their mean surface energy. The records give the forms so found, but a film with no such start may have missed as much."], "members": [{"member": "monoclinic (P2₁/c), (-101)", "note": "Some of its molecules are on no cation, and its levels depend on how those are turned, so they aren't compared.", "r²SCAN+rVV10": -1.263, "r²SCAN": -1.153, "PBEsol": -1.128, "LDA": -1.473, "one-shot HSE06": -1.003}, {"member": "monoclinic (P2₁/c), (011)", "note": "Some of its molecules are on no cation, and its levels depend on how those are turned, so they aren't compared.", "r²SCAN+rVV10": -1.377, "r²SCAN": -1.251, "PBEsol": -1.226, "LDA": -1.583, "one-shot HSE06": -1.104}, {"member": "monoclinic (P2₁/c), (110)", "note": "Some of its molecules are on no cation, and its levels depend on how those are turned, so they aren't compared.", "r²SCAN+rVV10": -1.413, "r²SCAN": -1.271, "PBEsol": -1.238, "LDA": -1.603, "one-shot HSE06": -1.097}, {"member": "polar orthorhombic (Pca2₁), (011)", "note": "Its faces have over 11 μC/cm² of uncancelled charge. The bare film that its change counts from is only metastable, 0.37 J/m² over one that has left the phase, in r²SCAN+rVV10. Some of its molecules are on no cation, and its levels depend on how those are turned, so they aren't compared.", "r²SCAN+rVV10": -1.335, "r²SCAN": -1.198, "PBEsol": -1.184, "LDA": -1.557, "one-shot HSE06": -1.049}, {"member": "polar orthorhombic (Pca2₁), (101)", "note": "A film that we count as having left this phase is 0.31 J/m² lower in r²SCAN+rVV10. Its faces have over 11 μC/cm² of uncancelled charge. Any faces with which it leaves its phase are passed over, so its faces needn't be those that it has at other thicknesses. The bare film that its change counts from is only metastable, 0.24 J/m² over one that has left the phase, in r²SCAN+rVV10. Some of its molecules are on no cation, and its levels depend on how those are turned, so they aren't compared.", "r²SCAN+rVV10": -1.423, "r²SCAN": -1.298, "PBEsol": -1.274, "LDA": -1.636, "one-shot HSE06": -1.162}, {"member": "polar orthorhombic (Pca2₁), (110)", "note": "Some of its molecules are on no cation, and its levels depend on how those are turned, so they aren't compared.", "r²SCAN+rVV10": -1.482, "r²SCAN": -1.341, "PBEsol": -1.298, "LDA": -1.664, "one-shot HSE06": -1.169}, {"member": "tetragonal (P4₂/nmc), (112)", "note": "A film that we count as having left this phase is 0.14 J/m² lower in r²SCAN+rVV10. Any faces with which it leaves its phase are passed over, so its faces needn't be those that it has at other thicknesses. The bare film that its change counts from is only metastable, 0.11 J/m² over one that has left the phase, in r²SCAN+rVV10.", "r²SCAN+rVV10": -1.461, "r²SCAN": -1.307, "PBEsol": -1.275, "LDA": -1.687, "one-shot HSE06": -1.111}], "agreement": {"margin": 0.03, "all methods": {"on_each_member's_sign": {"agree": 7, "disagree": 0}, "on_each_pair's_order": {"agree": 13, "disagree": 1, "too_close_to_tell": 7}}, "r²SCAN against r²SCAN+rVV10": {"on_each_member's_sign": {"agree": 7, "disagree": 0}, "on_each_pair's_order": {"agree": 17, "disagree": 0, "too_close_to_tell": 4}, "mean_difference": 0.134, "mean_absolute_difference_as_percent_of_the_mean_size": 9.6, "mean_absolute_difference_in_changes_between_members_as_percent_of_their_mean_size": 19.0}, "PBEsol against r²SCAN+rVV10": {"on_each_member's_sign": {"agree": 7, "disagree": 0}, "on_each_pair's_order": {"agree": 16, "disagree": 0, "too_close_to_tell": 5}, "mean_difference": 0.162, "mean_absolute_difference_as_percent_of_the_mean_size": 11.6, "mean_absolute_difference_in_changes_between_members_as_percent_of_their_mean_size": 25.9}, "LDA against r²SCAN+rVV10": {"on_each_member's_sign": {"agree": 7, "disagree": 0}, "on_each_pair's_order": {"agree": 16, "disagree": 0, "too_close_to_tell": 5}, "mean_difference": -0.207, "mean_absolute_difference_as_percent_of_the_mean_size": 14.9, "mean_absolute_difference_in_changes_between_members_as_percent_of_their_mean_size": 21.3}, "one-shot HSE06 against r²SCAN+rVV10": {"on_each_member's_sign": {"agree": 7, "disagree": 0}, "on_each_pair's_order": {"agree": 14, "disagree": 1, "too_close_to_tell": 6}, "mean_difference": 0.294, "mean_absolute_difference_as_percent_of_the_mean_size": 21.1, "mean_absolute_difference_in_changes_between_members_as_percent_of_their_mean_size": 44.0}}}, {"quantity": "the mean surface stress, in N/m", "methods_and_checks": ["Single points, in VASP unless another code is named, on r²SCAN+rVV10 structures that the learned potential PET-MAD searched, at 0 K with static nuclei. One-shot HSE06 is HSE06's energy and levels on r²SCAN+rVV10's orbitals, without self-consistency. It hasn't been checked against measurements. A search with twice the effort, from another seed, found a lower form, by over 0.02 J/m², in 3 of 34 films with an ending or moved ions that keep their phase. The largest gain was 0.09 J/m², or 8% of their mean surface energy. The records give the forms so found, but a film with no such start may have missed as much."], "members": [{"member": "monoclinic (P2₁/c), (-101)", "note": "Some of its molecules are on no cation, and its levels depend on how those are turned, so they aren't compared.", "r²SCAN+rVV10": 0.3}, {"member": "monoclinic (P2₁/c), (011)", "note": "Some of its molecules are on no cation, and its levels depend on how those are turned, so they aren't compared.", "r²SCAN+rVV10": 0.14}, {"member": "monoclinic (P2₁/c), (110)", "note": "Some of its molecules are on no cation, and its levels depend on how those are turned, so they aren't compared.", "r²SCAN+rVV10": 0.39}, {"member": "polar orthorhombic (Pca2₁), (011)", "note": "Its faces have over 11 μC/cm² of uncancelled charge. The bare film that its change counts from is only metastable, 0.37 J/m² over one that has left the phase, in r²SCAN+rVV10. Some of its molecules are on no cation, and its levels depend on how those are turned, so they aren't compared."}, {"member": "polar orthorhombic (Pca2₁), (101)", "note": "A film that we count as having left this phase is 0.31 J/m² lower in r²SCAN+rVV10. Its faces have over 11 μC/cm² of uncancelled charge. Any faces with which it leaves its phase are passed over, so its faces needn't be those that it has at other thicknesses. The bare film that its change counts from is only metastable, 0.24 J/m² over one that has left the phase, in r²SCAN+rVV10. Some of its molecules are on no cation, and its levels depend on how those are turned, so they aren't compared."}, {"member": "polar orthorhombic (Pca2₁), (110)", "note": "Some of its molecules are on no cation, and its levels depend on how those are turned, so they aren't compared.", "r²SCAN+rVV10": -0.26}, {"member": "tetragonal (P4₂/nmc), (100)", "note": "Some of its molecules are on no cation, and its levels depend on how those are turned, so they aren't compared.", "r²SCAN+rVV10": 0.92}, {"member": "tetragonal (P4₂/nmc), (112)", "note": "A film that we count as having left this phase is 0.14 J/m² lower in r²SCAN+rVV10. Any faces with which it leaves its phase are passed over, so its faces needn't be those that it has at other thicknesses. The bare film that its change counts from is only metastable, 0.11 J/m² over one that has left the phase, in r²SCAN+rVV10.", "r²SCAN+rVV10": 1.11}]}, {"quantity": "the polar shift in the film's middle, as a percentage of the crystal's", "methods_and_checks": ["Single points, in VASP unless another code is named, on r²SCAN+rVV10 structures that the learned potential PET-MAD searched, at 0 K with static nuclei. One-shot HSE06 is HSE06's energy and levels on r²SCAN+rVV10's orbitals, without self-consistency. It hasn't been checked against measurements. A search with twice the effort, from another seed, found a lower form, by over 0.02 J/m², in 3 of 34 films with an ending or moved ions that keep their phase. The largest gain was 0.09 J/m², or 8% of their mean surface energy. The records give the forms so found, but a film with no such start may have missed as much. With hydrogen on the faces, the levels depend on which of several nearly tied arrangements is lowest. In 33 of our first 94 watered films with several forms, those within 0.1 eV of each other differed by over 0.5 eV in the vacuum's step, and by up to 1.9 eV, or 30% of an ionisation energy."], "members": [{"member": "polar orthorhombic (Pca2₁), (011)", "note": "Its faces have over 11 μC/cm² of uncancelled charge. The bare film that its change counts from is only metastable, 0.37 J/m² over one that has left the phase, in r²SCAN+rVV10. Some of its molecules are on no cation, and its levels depend on how those are turned, so they aren't compared.", "r²SCAN+rVV10": 63.0}, {"member": "polar orthorhombic (Pca2₁), (101)", "note": "A film that we count as having left this phase is 0.31 J/m² lower in r²SCAN+rVV10. Its faces have over 11 μC/cm² of uncancelled charge. Any faces with which it leaves its phase are passed over, so its faces needn't be those that it has at other thicknesses. The bare film that its change counts from is only metastable, 0.24 J/m² over one that has left the phase, in r²SCAN+rVV10. Some of its molecules are on no cation, and its levels depend on how those are turned, so they aren't compared.", "r²SCAN+rVV10": 48.0}, {"member": "polar orthorhombic (Pca2₁), (110)", "note": "Some of its molecules are on no cation, and its levels depend on how those are turned, so they aren't compared.", "r²SCAN+rVV10": 96.0}]}]}